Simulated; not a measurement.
{"series": "Wet etching by HF, with 3 further water molecules: Ge–SiH₃, with H or OH on the centre", "what_changes": "the number of OH groups on the centre", "about": "These values are gathered from the members' own records, and the series may have further members that aren't given here. A pair of members is compared in the methods that have both. The methods disagree on it if two put it in opposite orders, each by more than any stated margin, and it's otherwise too close to tell if one is within that margin. Signs are counted likewise. A percentage is null where the mean size is within the margin. Agreement between methods doesn't show that they're right.", "quantities": [{"quantity": "the free-energy barrier at 25 °C, in kJ/mol, as the largest rise from the separate reactants, their complex or an intermediate", "methods_and_checks": ["Each cluster is a free molecule, whose name gives the bond that breaks after a dash, or as atoms 1 and 2 of its SMILES, and one step's rate isn't a film's etch rate. The functionals' values are def2-TZVPD single points by PySCF 2.15.1, in SMD water unless another continuum is named, on B3LYP-D4's structures, which a learned potential proposed, and with B3LYP-D4's vibrations. Any CCSD(T) is Psi4 1.11's DLPNO, with MP2's correction to the basis limit and ωB97M-V's solvation. The separate reactants are the cluster alone, and the etchant with its waters, each at 1 mol/L but for water, which is pure. Every method's barrier is along the path whose top is the lowest found by ωB97M-V, though it may start from a minimum beside that path, and every method's highest free energy is on that same path, which needn't be the lowest by the other methods. These calculations missed their check against measurements. ωB97M-V's barriers are 13 kJ/mol (17%) off on average for molecules in water, and order 49 of 53 clearly different pairs rightly, but its differences are about as far off as the measured ones are large. Against films' etch rates it's 27 kJ/mol (30%) off for Si, Ge and their compounds, and 44 (54%) too low for metals' oxides. It orders only 24 of 35 clear pairs of films rightly, and wrongly makes nitride faster than silica in dilute HF, and Ge slower than Si in H₂O₂."], "members": [{"member": "GeH₃–SiH₃", "note": "Direct.", "ωB97M-V": 169.6, "PBE0-D3(BJ)": 168.1, "r²SCAN-D4": 166.6, "LC-ωPBE-D3(BJ)": 177.5, "CCSD(T)": 186.8, "ωB97M-V in C-PCM": 185.1}, {"member": "GeH₂(OH)–SiH₃", "note": "Direct.", "ωB97M-V": 150.3, "PBE0-D3(BJ)": 146.4, "r²SCAN-D4": 141.4, "LC-ωPBE-D3(BJ)": 158.4, "CCSD(T)": 168.3, "ωB97M-V in C-PCM": 159.6}, {"member": "GeH(OH)₂–SiH₃", "note": "Associative.", "ωB97M-V": 157.0, "PBE0-D3(BJ)": 150.9, "r²SCAN-D4": 146.3, "LC-ωPBE-D3(BJ)": 169.0, "CCSD(T)": 173.2, "ωB97M-V in C-PCM": 166.9}, {"member": "Ge(OH)₃–SiH₃", "note": "Associative.", "ωB97M-V": 170.5, "PBE0-D3(BJ)": 163.5, "r²SCAN-D4": 158.6, "LC-ωPBE-D3(BJ)": 182.0, "ωB97M-V in C-PCM": 183.4}], "agreement": {"margin": 4.0, "all methods": {"on_each_member's_sign": {"agree": 4, "disagree": 0}, "on_each_pair's_order": {"agree": 5, "disagree": 1}}, "PBE0-D3(BJ) against ωB97M-V": {"on_each_member's_sign": {"agree": 4, "disagree": 0}, "on_each_pair's_order": {"agree": 5, "disagree": 0, "too_close_to_tell": 1}, "mean_difference": -4.62, "mean_absolute_difference_as_percent_of_the_mean_size": 2.9, "mean_absolute_difference_in_changes_between_members_as_percent_of_their_mean_size": 25.5}, "r²SCAN-D4 against ωB97M-V": {"on_each_member's_sign": {"agree": 4, "disagree": 0}, "on_each_pair's_order": {"agree": 5, "disagree": 0, "too_close_to_tell": 1}, "mean_difference": -8.62, "mean_absolute_difference_as_percent_of_the_mean_size": 5.3, "mean_absolute_difference_in_changes_between_members_as_percent_of_their_mean_size": 38.9}, "LC-ωPBE-D3(BJ) against ωB97M-V": {"on_each_member's_sign": {"agree": 4, "disagree": 0}, "on_each_pair's_order": {"agree": 5, "disagree": 0, "too_close_to_tell": 1}, "mean_difference": 9.88, "mean_absolute_difference_as_percent_of_the_mean_size": 6.1, "mean_absolute_difference_in_changes_between_members_as_percent_of_their_mean_size": 21.4}, "ωB97M-V in C-PCM against ωB97M-V": {"on_each_member's_sign": {"agree": 4, "disagree": 0}, "on_each_pair's_order": {"agree": 5, "disagree": 0, "too_close_to_tell": 1}, "mean_difference": 11.9, "mean_absolute_difference_as_percent_of_the_mean_size": 7.4, "mean_absolute_difference_in_changes_between_members_as_percent_of_their_mean_size": 29.5}, "CCSD(T) against ωB97M-V": {"on_each_member's_sign": {"agree": 3, "disagree": 0}, "on_each_pair's_order": {"agree": 3, "disagree": 0}, "mean_difference": 17.1, "mean_absolute_difference_as_percent_of_the_mean_size": 10.8, "mean_absolute_difference_in_changes_between_members_as_percent_of_their_mean_size": 9.3}}}, {"quantity": "the path's highest free energy above the separate reactants at 25 °C, in kJ/mol", "methods_and_checks": ["Each cluster is a free molecule, whose name gives the bond that breaks after a dash, or as atoms 1 and 2 of its SMILES, and one step's rate isn't a film's etch rate. The functionals' values are def2-TZVPD single points by PySCF 2.15.1, in SMD water unless another continuum is named, on B3LYP-D4's structures, which a learned potential proposed, and with B3LYP-D4's vibrations. Any CCSD(T) is Psi4 1.11's DLPNO, with MP2's correction to the basis limit and ωB97M-V's solvation. The separate reactants are the cluster alone, and the etchant with its waters, each at 1 mol/L but for water, which is pure. Every method's barrier is along the path whose top is the lowest found by ωB97M-V, though it may start from a minimum beside that path, and every method's highest free energy is on that same path, which needn't be the lowest by the other methods. These calculations missed their check against measurements. ωB97M-V's barriers are 13 kJ/mol (17%) off on average for molecules in water, and order 49 of 53 clearly different pairs rightly, but its differences are about as far off as the measured ones are large. Against films' etch rates it's 27 kJ/mol (30%) off for Si, Ge and their compounds, and 44 (54%) too low for metals' oxides. It orders only 24 of 35 clear pairs of films rightly, and wrongly makes nitride faster than silica in dilute HF, and Ge slower than Si in H₂O₂."], "members": [{"member": "GeH₃–SiH₃", "ωB97M-V": 169.6, "PBE0-D3(BJ)": 168.1, "r²SCAN-D4": 166.6, "LC-ωPBE-D3(BJ)": 177.5, "CCSD(T)": 186.8, "ωB97M-V in C-PCM": 185.1}, {"member": "GeH₂(OH)–SiH₃", "ωB97M-V": 150.3, "PBE0-D3(BJ)": 146.4, "r²SCAN-D4": 141.4, "LC-ωPBE-D3(BJ)": 158.4, "CCSD(T)": 168.3, "ωB97M-V in C-PCM": 159.6}, {"member": "GeH(OH)₂–SiH₃", "ωB97M-V": 157.0, "PBE0-D3(BJ)": 150.9, "r²SCAN-D4": 146.3, "LC-ωPBE-D3(BJ)": 169.0, "CCSD(T)": 173.2, "ωB97M-V in C-PCM": 166.9}, {"member": "Ge(OH)₃–SiH₃", "ωB97M-V": 170.5, "PBE0-D3(BJ)": 163.5, "r²SCAN-D4": 158.6, "LC-ωPBE-D3(BJ)": 182.0, "ωB97M-V in C-PCM": 183.4}], "agreement": {"margin": 4.0, "all methods": {"on_each_member's_sign": {"agree": 4, "disagree": 0}, "on_each_pair's_order": {"agree": 5, "disagree": 1}}, "PBE0-D3(BJ) against ωB97M-V": {"on_each_member's_sign": {"agree": 4, "disagree": 0}, "on_each_pair's_order": {"agree": 5, "disagree": 0, "too_close_to_tell": 1}, "mean_difference": -4.62, "mean_absolute_difference_as_percent_of_the_mean_size": 2.9, "mean_absolute_difference_in_changes_between_members_as_percent_of_their_mean_size": 25.5}, "r²SCAN-D4 against ωB97M-V": {"on_each_member's_sign": {"agree": 4, "disagree": 0}, "on_each_pair's_order": {"agree": 5, "disagree": 0, "too_close_to_tell": 1}, "mean_difference": -8.62, "mean_absolute_difference_as_percent_of_the_mean_size": 5.3, "mean_absolute_difference_in_changes_between_members_as_percent_of_their_mean_size": 38.9}, "LC-ωPBE-D3(BJ) against ωB97M-V": {"on_each_member's_sign": {"agree": 4, "disagree": 0}, "on_each_pair's_order": {"agree": 5, "disagree": 0, "too_close_to_tell": 1}, "mean_difference": 9.88, "mean_absolute_difference_as_percent_of_the_mean_size": 6.1, "mean_absolute_difference_in_changes_between_members_as_percent_of_their_mean_size": 21.4}, "ωB97M-V in C-PCM against ωB97M-V": {"on_each_member's_sign": {"agree": 4, "disagree": 0}, "on_each_pair's_order": {"agree": 5, "disagree": 0, "too_close_to_tell": 1}, "mean_difference": 11.9, "mean_absolute_difference_as_percent_of_the_mean_size": 7.4, "mean_absolute_difference_in_changes_between_members_as_percent_of_their_mean_size": 29.5}, "CCSD(T) against ωB97M-V": {"on_each_member's_sign": {"agree": 3, "disagree": 0}, "on_each_pair's_order": {"agree": 3, "disagree": 0}, "mean_difference": 17.1, "mean_absolute_difference_as_percent_of_the_mean_size": 10.8, "mean_absolute_difference_in_changes_between_members_as_percent_of_their_mean_size": 9.3}}}, {"quantity": "the free energy of the whole reaction with the neutral reagent, between separate molecules with no explicit water at 25 °C, in kJ/mol", "methods_and_checks": ["Each cluster is a free molecule, whose name gives the bond that breaks after a dash, or as atoms 1 and 2 of its SMILES, and one step's rate isn't a film's etch rate. The functionals' values are def2-TZVPD single points by PySCF 2.15.1, in SMD water unless another continuum is named, on B3LYP-D4's structures, which a learned potential proposed, and with B3LYP-D4's vibrations. Any CCSD(T) is Psi4 1.11's DLPNO, with MP2's correction to the basis limit and ωB97M-V's solvation. The separate reactants are the cluster alone, and the etchant with its waters, each at 1 mol/L but for water, which is pure.", "Against eight measured equilibria, ωB97M-V's net reactions are 28 kJ/mol (109%) too favourable for the four in which HF replaces a borate's OH, and 6 (47%) off on average for the rest.", "Against the NBS tables (Wagman et al., J. Phys. Chem. Ref. Data 11, Suppl. 2, 1982), ωB97M-V in SMD hydrates a lone HF 14 kJ/mol (43%) too weakly, and a water 4 kJ/mol (16%) too strongly, which by itself makes the side with HF too high."], "members": [{"member": "GeH₃–SiH₃", "ωB97M-V": -43.1, "PBE0-D3(BJ)": -25.7, "r²SCAN-D4": -37.9, "LC-ωPBE-D3(BJ)": -34.5, "CCSD(T)": -32.4, "ωB97M-V in C-PCM": -38.1}, {"member": "GeH₂(OH)–SiH₃", "ωB97M-V": -67.6, "PBE0-D3(BJ)": -51.2, "r²SCAN-D4": -65.3, "LC-ωPBE-D3(BJ)": -59.5, "CCSD(T)": -58.4, "ωB97M-V in C-PCM": -63.5}, {"member": "GeH(OH)₂–SiH₃", "ωB97M-V": -70.3, "PBE0-D3(BJ)": -55.2, "r²SCAN-D4": -70.3, "LC-ωPBE-D3(BJ)": -62.8, "CCSD(T)": -62.6, "ωB97M-V in C-PCM": -67.5}, {"member": "Ge(OH)₃–SiH₃", "ωB97M-V": -53.8, "PBE0-D3(BJ)": -39.1, "r²SCAN-D4": -53.0, "LC-ωPBE-D3(BJ)": -48.1, "CCSD(T)": -46.5, "ωB97M-V in C-PCM": -54.9}], "agreement": {"margin": 4.0, "all methods": {"on_each_member's_sign": {"agree": 4, "disagree": 0}, "on_each_pair's_order": {"agree": 5, "disagree": 0, "too_close_to_tell": 1}}, "PBE0-D3(BJ) against ωB97M-V": {"on_each_member's_sign": {"agree": 4, "disagree": 0}, "on_each_pair's_order": {"agree": 5, "disagree": 0, "too_close_to_tell": 1}, "mean_difference": 15.9, "mean_absolute_difference_as_percent_of_the_mean_size": 27.1, "mean_absolute_difference_in_changes_between_members_as_percent_of_their_mean_size": 9.9}, "r²SCAN-D4 against ωB97M-V": {"on_each_member's_sign": {"agree": 4, "disagree": 0}, "on_each_pair's_order": {"agree": 5, "disagree": 0, "too_close_to_tell": 1}, "mean_difference": 2.07, "mean_absolute_difference_as_percent_of_the_mean_size": 3.5, "mean_absolute_difference_in_changes_between_members_as_percent_of_their_mean_size": 17.9}, "LC-ωPBE-D3(BJ) against ωB97M-V": {"on_each_member's_sign": {"agree": 4, "disagree": 0}, "on_each_pair's_order": {"agree": 5, "disagree": 0, "too_close_to_tell": 1}, "mean_difference": 7.47, "mean_absolute_difference_as_percent_of_the_mean_size": 12.7, "mean_absolute_difference_in_changes_between_members_as_percent_of_their_mean_size": 9.7}, "CCSD(T) against ωB97M-V": {"on_each_member's_sign": {"agree": 4, "disagree": 0}, "on_each_pair's_order": {"agree": 5, "disagree": 0, "too_close_to_tell": 1}, "mean_difference": 8.72, "mean_absolute_difference_as_percent_of_the_mean_size": 14.9, "mean_absolute_difference_in_changes_between_members_as_percent_of_their_mean_size": 12.3}, "ωB97M-V in C-PCM against ωB97M-V": {"on_each_member's_sign": {"agree": 4, "disagree": 0}, "on_each_pair's_order": {"agree": 5, "disagree": 0, "too_close_to_tell": 1}, "mean_difference": 2.7, "mean_absolute_difference_as_percent_of_the_mean_size": 5.5, "mean_absolute_difference_in_changes_between_members_as_percent_of_their_mean_size": 20.5}}}]}